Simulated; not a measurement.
{"formula": "NaAgCeCl6", "space_group": "P-31c", "property": "effective masses", "method": {"name": "r²SCAN+rVV10 without spin–orbit coupling or phonons, as the bare bands' conductivity masses, averaged over each edge's carriers at 300 K", "program": "The DFT code and BoltzTraP2 26.3.1"}, "notes": ["A carrier's mass is the harmonic mean over directions.", "The distance to the next band is the least at one k-point, among the states within 0.1 eV of the edge.", "Values are capped at 50 mₑ. A heavier mass is only rough, and the interpolation's noise can make it far too light.", "Coordinates of k are in the reciprocal axes of the conventional cell.", "The remaining notes are on the crystal's structure and ground state.", "r²SCAN+rVV10 puts Cu's and Ag's filled d levels too high, so such a compound's gap is typically 1 to 2 eV too narrow, and can close."], "caution": "Some of these results are doubtful; see the notes after them.", "structure": {"cell": {"a": 6.678, "c": 12.339}, "sites": [["Na", "2b", 0, 0, 0], ["Ag", "2c", "1/3", "2/3", 0.25], ["Ce", "2d", "2/3", "1/3", 0.25], ["Cl", "12i", 0.0093, 0.3476, 0.6257]], "relaxed_in": "r²SCAN+rVV10", "starting_structure": "a calculated one from the Alexandria database"}, "values": {"electron_mass_mₑ": "over 50", "electron_masses_by_direction_mₑ": {"in the ab plane": "over 50", "along c": "over 50"}, "electron_density_of_states_mass_mₑ": 48, "effective_density_of_conduction_states_at_300_K_per_cm3": 8.2e+21, "conduction_bottom_at": "M", "distance_to_the_next_conduction_band_eV": 0.0, "hole_mass_mₑ": 18, "hole_masses_by_direction_mₑ": {"in the ab plane": 15, "along c": 28}, "hole_density_of_states_mass_mₑ": 18, "effective_density_of_valence_states_at_300_K_per_cm3": 1.9e+21, "valence_top_at": "near k = (0.66, −0.32, 0.24)", "distance_to_the_next_valence_band_eV": 0.0}, "ground_state": {"method": "r²SCAN+rVV10", "program": "dft", "energy_above_hull_meV_per_atom": 9, "magnetic_order": "none"}, "notes_on_the_results": {"notes": ["The conduction band comes within 0.02 eV of its bottom at a point near k = (0.66, −0.32, 0.24) too.", "Electrons, whose edge lies at M: 12000 mₑ in the ab plane and 27000 along c, with a harmonic mean of 15000. Their band comes within 0.02 eV of that edge at a point near k = (0.66, −0.32, 0.24), where the gap counts as direct. Their density-of-states mass, with all bands and valleys, is 47.6 mₑ. Two bands meet at the edge, to within 5 meV.", "With spin–orbit coupling the conduction bottom is at Γ, so the electrons' masses may differ from these.", "The gap of these bands, 0.82 eV, is well under HSE06's with spin–orbit coupling, 1.95, so their edges may be other states than the real ones, or have other shapes.", "The conduction band may be cerium's 4f, which r²SCAN misplaces.", "The interpolation failed our checks on a uniform k-mesh of 144 points, so these masses are from one of 405, with any finer points near the band edges.", "A check of the slopes at some points suggests that the interpolation makes the holes about 9% too heavy."], "on_the_method": {"known_error": "We have no test on bands as narrow as its electrons' and holes', whose masses depend strongly on the functional, and whose real carriers often hop as small polarons."}}, "run_times": {"this_property": ["r²SCAN+rVV10 single point with band energies, 9 runs (18 atoms, 75 k-points): from 9 s (bands at 24 k-points) to 32 s (bands at 320 k-points) on 16 vCPUs (AMD EPYC), summing to 3.2 min.", "r²SCAN+rVV10 single point with band energies, 2 runs (18 atoms, 75 k-points): 17 s (bands at 1 k-point) and 17 s (bands at 2 k-points) on 4 vCPUs (AMD EPYC).", "BoltzTraP2, band interpolation and Boltzmann transport, 2 runs (18 atoms, 18 bands): 5 s (46 irreducible k-points) and 11 s (288 irreducible k-points) on 4 vCPUs (AMD EPYC).", "Together these used 54 vCPU-minutes."]}}